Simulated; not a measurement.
{"material": "amorphous La₀.₇Y₀.₃O₁.₂₉N₀.₁₄ on 4H-SiC", "family": "amorphous insulators on GaN and silicon carbide", "design": {"channel": "4H-SiC", "host": "La", "guest": "Y", "share": 0.3, "nitrogen": 0.1}, "what": "one periodic stack of partly crystallised La₀.₇Y₀.₃O₁.₂₉N₀.₁₄ and 4H-SiC(0001), with two interfaces", "formula": "La25Y11C120H24N6O57Si120", "method": "Quenched from the melt with the learned potential PET-MAD, and partly relaxed in r²SCAN with the channel's inner planes held. The barriers use this stack's line-up, HSE06 edges for the channel, and dielectric-dependent PBE0 edges for the vibrating glass. The channel is two mirrored halves, whose backs are capped with hydrogen and face each other across a gap.", "check_against_measurements": {"summary": "Barriers for holes were compared with 18 photoemission values from three groups, mostly of simple oxides on GaN. A change of insulator within one group's values was 0.63 eV off, against 1.03 eV for predicting no change, but among the metal oxides alone it was hardly better than predicting no change. Barriers for electrons failed the same check (1.6 eV off, no better than no change), and oxynitrides, the interface's own dipole and the other properties are unchecked.", "properties": {"barrier for holes": {"bar": "missed, with an error in a change of 0.63 eV, where 0.5 was allowed and predicting no change gives 1.03", "least_change_taken_as_resolved": "0.65 eV"}}, "failed": {"barrier for electrons": "an error in a change of 1.63 eV, against a bar of 0.50 and 1.60 for predicting no change"}}, "known_limit": "Against 12 measured cases on GaN and SiC, ten of this method's conduction edges were within about 0.8 eV, as often high as low. MgO's was about 3 eV too low, and that of an oxide of Al and Ti 1.5 eV too high. So a change in the barrier for electrons between insulators was no better than predicting none.", "caveats": ["By our own rule, a cell is partly crystallised if its cations' strongest Bragg peak is over half a perfect crystal's. Glassy ones have 0.15 to 0.4 of it, and some lie between.", "The hybrid's gaps of these glasses can miss those of real films by about 2 eV either way. Silica's is 9.9 eV against a measured 8.9 (Afanas'ev and Stesmans, 2000), and MgO's barriers on GaN are 2.3 eV for holes and 0.1 for electrons, against a measured 1.2 and 2.8 (Supardan and colleagues, 2019)."], "caution": "Some of these results are doubtful; see the notes after them.", "quench_ps": 13.8, "partly_crystallised": true, "strongest_bragg_peak_of_the_cations": 0.671, "barriers_ev": {"electrons": 0.09, "holes": 0.417}, "r2scan_gap_at_one_k_point_ev": 1.1, "largest_force_left_ev_angstrom": 0.287, "structure_from_learned_potential": {"lattice_angstrom": [[9.228, 5.328, 0.0], [-9.228, 5.328, 0.0], [0.0, 0.0, 46.422]], "sites_fractional": [["Si", 0.0007, 0.4971, 0.5911], ["Si", 0.1644, 0.8321, 0.5813], ["Si", 0.9985, 0.0024, 0.5915], ["Si", 0.1714, 0.338, 0.5902], ["Si", 0.3351, 0.6713, 0.5912], ["Si", 0.3253, 0.1646, 0.5901], ["Si", 0.5011, 0.5001, 0.5927], ["Si", 0.6632, 0.8332, 0.5913], ["Si", 0.4878, 0.9997, 0.5936], ["Si", 0.67, 0.3364, 0.5918], ["Si", 0.8359, 0.6653, 0.592], ["Si", 0.8273, 0.1647, 0.5908], ["C", 0.1656, 0.6645, 0.5765], ["C", 0.3296, 0.0016, 0.5754], ["C", 0.1628, 0.1674, 0.5764], ["C", 0.3369, 0.5044, 0.5772], ["C", 0.4986, 0.8375, 0.5776], ["C", 0.4985, 0.3319, 0.5783], ["C", 0.6671, 0.6664, 0.5781], ["C", 0.8315, 0.9993, 0.5775], ["C", 0.661, 0.1652, 0.5781], ["C", 0.8353, 0.4998, 0.5769], ["C", 0.998, 0.8358, 0.5766], ["C", 0.999, 0.331, 0.5772], ["Si", 0.1665, 0.6654, 0.5353], ["Si", 0.3341, 0.0012, 0.535], ["Si", 0.1656, 0.1669, 0.5361], ["Si", 0.3348, 0.5011, 0.5365], ["Si", 0.5003, 0.8344, 0.5368], ["Si", 0.5, 0.3336, 0.5369], ["Si", 0.6661, 0.666, 0.537], ["Si", 0.833, 0.0, 0.5365], ["Si", 0.6655, 0.1661, 0.537], ["Si", 0.8331, 0.4993, 0.5365], ["Si", 0.9988, 0.834, 0.5354], ["Si", 0.9993, 0.3325, 0.5364], ["C", 0.1667, 0.5, 0.5226], ["C", 0.3333, 0.8333, 0.5226], ["C", 0.1667, 1.0, 0.5226], ["C", 0.3333, 0.3333, 0.5226], ["C", 0.5, 0.6667, 0.5226], ["C", 0.5, 0.1667, 0.5226], ["C", 0.6667, 0.5, 0.5226], ["C", 0.8333, 0.8333, 0.5226], ["C", 0.6667, 1.0, 0.5226], ["C", 0.8333, 0.3333, 0.5226], ["C", 0.0, 0.6667, 0.5226], ["C", 0.0, 0.1667, 0.5226], ["Si", 0.1667, 0.5, 0.4818], ["Si", 0.3333, 0.8333, 0.4818], ["Si", 0.1667, 1.0, 0.4818], ["Si", 0.3333, 0.3333, 0.4818], ["Si", 0.5, 0.6667, 0.4818], ["Si", 0.5, 0.1667, 0.4818], ["Si", 0.6667, 0.5, 0.4818], ["Si", 0.8333, 0.8333, 0.4818], ["Si", 0.6667, 1.0, 0.4818], ["Si", 0.8333, 0.3333, 0.4818], ["Si", 0.0, 0.6667, 0.4818], ["Si", 0.0, 0.1667, 0.4818], ["C", 0.1667, 0.6667, 0.4683], ["C", 0.3333, 0.0, 0.4683], ["C", 0.1667, 0.1667, 0.4683], ["C", 0.3333, 0.5, 0.4683], ["C", 0.5, 0.8333, 0.4683], ["C", 0.5, 0.3333, 0.4683], ["C", 0.6667, 0.6667, 0.4683], ["C", 0.8333, 0.0, 0.4683], ["C", 0.6667, 0.1667, 0.4683], ["C", 0.8333, 0.5, 0.4683], ["C", 0.0, 0.8333, 0.4683], ["C", 0.0, 0.3333, 0.4683], ["Si", 0.1667, 0.6667, 0.4276], ["Si", 0.3333, 0.0, 0.4276], ["Si", 0.1667, 0.1667, 0.4276], ["Si", 0.3333, 0.5, 0.4276], ["Si", 0.5, 0.8333, 0.4276], ["Si", 0.5, 0.3333, 0.4276], ["Si", 0.6667, 0.6667, 0.4276], ["Si", 0.8333, 0.0, 0.4276], ["Si", 0.6667, 0.1667, 0.4276], ["Si", 0.8333, 0.5, 0.4276], ["Si", 0.0, 0.8333, 0.4276], ["Si", 0.0, 0.3333, 0.4276], ["C", 1.0, 0.5, 0.4142], ["C", 0.1667, 0.8333, 0.4142], ["C", 0.0, 0.0, 0.4142], ["C", 0.1667, 0.3333, 0.4142], ["C", 0.3333, 0.6667, 0.4142], ["C", 0.3333, 0.1667, 0.4142], ["C", 0.5, 0.5, 0.4142], ["C", 0.6667, 0.8333, 0.4142], ["C", 0.5, 1.0, 0.4142], ["C", 0.6667, 0.3333, 0.4142], ["C", 0.8333, 0.6667, 0.4142], ["C", 0.8333, 0.1667, 0.4142], ["Si", 1.0, 0.5, 0.3734], ["Si", 0.1667, 0.8333, 0.3734], ["Si", 0.0, 0.0, 0.3734], ["Si", 0.1667, 0.3333, 0.3734], ["Si", 0.3333, 0.6667, 0.3734], ["Si", 0.3333, 0.1667, 0.3734], ["Si", 0.5, 0.5, 0.3734], ["Si", 0.6667, 0.8333, 0.3734], ["Si", 0.5, 1.0, 0.3734], ["Si", 0.6667, 0.3333, 0.3734], ["Si", 0.8333, 0.6667, 0.3734], ["Si", 0.8333, 0.1667, 0.3734], ["C", 0.1667, 0.6667, 0.3598], ["C", 0.3333, 0.0, 0.3598], ["C", 0.1667, 0.1667, 0.3598], ["C", 0.3333, 0.5, 0.3598], ["C", 0.5, 0.8333, 0.3598], ["C", 0.5, 0.3333, 0.3598], ["C", 0.6667, 0.6667, 0.3598], ["C", 0.8333, 0.0, 0.3598], ["C", 0.6667, 0.1667, 0.3598], ["C", 0.8333, 0.5, 0.3598], ["C", 0.0, 0.8333, 0.3598], ["C", 0.0, 0.3333, 0.3598], ["H", 0.1667, 0.6667, 0.3367], ["H", 0.3333, 0.0, 0.3367], ["H", 0.1667, 0.1667, 0.3367], ["H", 0.3333, 0.5, 0.3367], ["H", 0.5, 0.8333, 0.3367], ["H", 0.5, 0.3333, 0.3367], ["H", 0.6667, 0.6667, 0.3367], ["H", 0.8333, 0.0, 0.3367], ["H", 0.6667, 0.1667, 0.3367], ["H", 0.8333, 0.5, 0.3367], ["H", 0.0, 0.8333, 0.3367], ["H", 0.0, 0.3333, 0.3367], ["Si", 0.0003, 0.4988, 0.9986], ["Si", 0.1664, 0.8374, 0.9996], ["Si", 0.9997, 0.0013, 0.9981], ["Si", 0.1701, 0.3382, 0.9989], ["Si", 0.3328, 0.6674, 0.9975], ["Si", 0.3339, 0.1677, 0.0051], ["Si", 0.502, 0.4907, 0.9982], ["Si", 0.6632, 0.8324, 0.9974], ["Si", 0.4971, 0.0052, 0.9998], ["Si", 0.6656, 0.3329, 0.0049], ["Si", 0.8339, 0.6687, 0.9984], ["Si", 0.8312, 0.1679, 0.9986], ["C", 0.1662, 0.6678, 0.0125], ["C", 0.3313, 1.0, 0.0151], ["C", 0.1657, 0.1685, 0.0132], ["C", 0.3373, 0.5022, 0.0125], ["C", 0.4985, 0.8358, 0.0121], ["C", 0.4997, 0.3306, 0.0164], ["C", 0.6655, 0.6656, 0.0121], ["C", 0.832, 1.0, 0.012], ["C", 0.6668, 0.1663, 0.0144], ["C", 0.8344, 0.5022, 0.0133], ["C", 0.9989, 0.8352, 0.0131], ["C", 0.0002, 0.3329, 0.013], ["Si", 0.1667, 0.6666, 0.0535], ["Si", 0.3329, 0.9995, 0.0552], ["Si", 0.1661, 0.1669, 0.0544], ["Si", 0.3343, 0.5011, 0.0533], ["Si", 0.4997, 0.8332, 0.0533], ["Si", 0.5, 0.3333, 0.0561], ["Si", 0.6663, 0.667, 0.0532], ["Si", 0.833, 0.9996, 0.0532], ["Si", 0.667, 0.1663, 0.0548], ["Si", 0.8338, 0.5007, 0.0543], ["Si", 0.9992, 0.8335, 0.0537], ["Si", 0.0003, 0.3334, 0.0537], ["C", 0.1667, 0.5, 0.0677], ["C", 0.3333, 0.8333, 0.0677], ["C", 0.1667, 1.0, 0.0677], ["C", 0.3333, 0.3333, 0.0677], ["C", 0.5, 0.6667, 0.0677], ["C", 0.5, 0.1667, 0.0677], ["C", 0.6667, 0.5, 0.0677], ["C", 0.8333, 0.8333, 0.0677], ["C", 0.6667, 1.0, 0.0677], ["C", 0.8333, 0.3333, 0.0677], ["C", 0.0, 0.6667, 0.0677], ["C", 0.0, 0.1667, 0.0677], ["Si", 0.1667, 0.5, 0.1085], ["Si", 0.3333, 0.8333, 0.1085], ["Si", 0.1667, 1.0, 0.1085], ["Si", 0.3333, 0.3333, 0.1085], ["Si", 0.5, 0.6667, 0.1085], ["Si", 0.5, 0.1667, 0.1085], ["Si", 0.6667, 0.5, 0.1085], ["Si", 0.8333, 0.8333, 0.1085], ["Si", 0.6667, 1.0, 0.1085], ["Si", 0.8333, 0.3333, 0.1085], ["Si", 0.0, 0.6667, 0.1085], ["Si", 0.0, 0.1667, 0.1085], ["C", 0.1667, 0.6667, 0.1221], ["C", 0.3333, 0.0, 0.1221], ["C", 0.1667, 0.1667, 0.1221], ["C", 0.3333, 0.5, 0.1221], ["C", 0.5, 0.8333, 0.1221], ["C", 0.5, 0.3333, 0.1221], ["C", 0.6667, 0.6667, 0.1221], ["C", 0.8333, 0.0, 0.1221], ["C", 0.6667, 0.1667, 0.1221], ["C", 0.8333, 0.5, 0.1221], ["C", 0.0, 0.8333, 0.1221], ["C", 0.0, 0.3333, 0.1221], ["Si", 0.1667, 0.6667, 0.1627], ["Si", 0.3333, 0.0, 0.1627], ["Si", 0.1667, 0.1667, 0.1627], ["Si", 0.3333, 0.5, 0.1627], ["Si", 0.5, 0.8333, 0.1627], ["Si", 0.5, 0.3333, 0.1627], ["Si", 0.6667, 0.6667, 0.1627], ["Si", 0.8333, 0.0, 0.1627], ["Si", 0.6667, 0.1667, 0.1627], ["Si", 0.8333, 0.5, 0.1627], ["Si", 0.0, 0.8333, 0.1627], ["Si", 0.0, 0.3333, 0.1627], ["C", 1.0, 0.5, 0.1762], ["C", 0.1667, 0.8333, 0.1762], ["C", 0.0, 0.0, 0.1762], ["C", 0.1667, 0.3333, 0.1762], ["C", 0.3333, 0.6667, 0.1762], ["C", 0.3333, 0.1667, 0.1762], ["C", 0.5, 0.5, 0.1762], ["C", 0.6667, 0.8333, 0.1762], ["C", 0.5, 1.0, 0.1762], ["C", 0.6667, 0.3333, 0.1762], ["C", 0.8333, 0.6667, 0.1762], ["C", 0.8333, 0.1667, 0.1762], ["Si", 1.0, 0.5, 0.217], ["Si", 0.1667, 0.8333, 0.217], ["Si", 0.0, 0.0, 0.217], ["Si", 0.1667, 0.3333, 0.217], ["Si", 0.3333, 0.6667, 0.217], ["Si", 0.3333, 0.1667, 0.217], ["Si", 0.5, 0.5, 0.217], ["Si", 0.6667, 0.8333, 0.217], ["Si", 0.5, 1.0, 0.217], ["Si", 0.6667, 0.3333, 0.217], ["Si", 0.8333, 0.6667, 0.217], ["Si", 0.8333, 0.1667, 0.217], ["C", 0.1667, 0.6667, 0.2305], ["C", 0.3333, 0.0, 0.2305], ["C", 0.1667, 0.1667, 0.2305], ["C", 0.3333, 0.5, 0.2305], ["C", 0.5, 0.8333, 0.2305], ["C", 0.5, 0.3333, 0.2305], ["C", 0.6667, 0.6667, 0.2305], ["C", 0.8333, 0.0, 0.2305], ["C", 0.6667, 0.1667, 0.2305], ["C", 0.8333, 0.5, 0.2305], ["C", 0.0, 0.8333, 0.2305], ["C", 0.0, 0.3333, 0.2305], ["H", 0.1667, 0.6667, 0.2536], ["H", 0.3333, 0.0, 0.2536], ["H", 0.1667, 0.1667, 0.2536], ["H", 0.3333, 0.5, 0.2536], ["H", 0.5, 0.8333, 0.2536], ["H", 0.5, 0.3333, 0.2536], ["H", 0.6667, 0.6667, 0.2536], ["H", 0.8333, 0.0, 0.2536], ["H", 0.6667, 0.1667, 0.2536], ["H", 0.8333, 0.5, 0.2536], ["H", 0.0, 0.8333, 0.2536], ["H", 0.0, 0.3333, 0.2536], ["La", 0.5738, 0.0031, 0.7988], ["O", 0.179, 0.8619, 0.9653], ["La", 0.2255, 0.0783, 0.9342], ["O", 0.5939, 0.2082, 0.9081], ["O", 0.0179, 0.4943, 0.6258], ["O", 0.2299, 0.2818, 0.9092], ["La", 0.7125, 0.4249, 0.9361], ["O", 0.1617, 0.9306, 0.7959], ["O", 0.575, 0.0084, 0.8511], ["N", 0.1554, 0.7208, 0.739], ["O", 0.9876, 0.7304, 0.6792], ["O", 0.3298, 0.677, 0.6258], ["O", 0.6035, 0.7971, 0.886], ["O", 0.9849, 0.4717, 0.8067], ["O", 0.6165, 0.7497, 0.7607], ["La", 0.7974, 0.7888, 0.6605], ["Y", 0.7254, 0.2588, 0.7256], ["O", 0.1574, 0.7349, 0.8467], ["O", 0.7401, 0.6963, 0.71], ["O", 0.6861, 0.3525, 0.6269], ["Y", 0.9097, 0.6458, 0.7254], ["O", 0.8404, 0.6662, 0.9635], ["O", 0.246, 0.0642, 0.6861], ["O", 0.011, 0.0096, 0.963], ["O", 0.6931, 0.4276, 0.7448], ["Y", 0.3884, 0.7591, 0.8682], ["O", 0.9769, 0.9463, 0.7452], ["La", 0.3983, 0.521, 0.9318], ["O", 0.8521, 0.8105, 0.8464], ["O", 0.1328, 0.37, 0.6857], ["La", 0.7998, 0.0065, 0.8612], ["O", 0.61, 0.0328, 0.745], ["Y", 0.1371, 0.7082, 0.7971], ["O", 0.6305, 0.1949, 0.6839], ["O", 0.6545, 0.5729, 0.9101], ["N", 0.0657, 0.8865, 0.9076], ["La", 0.1905, 0.2086, 0.7123], ["Y", 0.572, 0.2211, 0.8619], ["Y", 0.0046, 0.1985, 0.651], ["O", 0.4004, 0.5713, 0.8471], ["O", 0.3615, 0.8606, 0.9063], ["Y", 0.0773, 0.8869, 0.8603], ["O", 0.0005, 0.0018, 0.6273], ["O", 0.2294, 0.3429, 0.8065], ["O", 0.6609, 0.8367, 0.6265], ["O", 0.2157, 0.5461, 0.8935], ["O", 0.5496, 0.204, 0.8091], ["O", 0.639, 0.5829, 0.8068], ["La", 0.9955, 0.2639, 0.7979], ["O", 0.9348, 0.278, 0.7466], ["O", 0.8206, 0.1592, 0.6264], ["La", 0.4152, 0.5813, 0.797], ["O", 0.1754, 0.3391, 0.9641], ["Y", 0.8798, 0.5107, 0.655], ["La", 0.4817, 0.2608, 0.6575], ["O", 0.2992, 0.1444, 0.6246], ["La", 0.3149, 0.1807, 0.8077], ["La", 0.3556, 0.5444, 0.6594], ["O", 0.9222, 0.4654, 0.9092], ["La", 0.1442, 0.6943, 0.929], ["Y", 0.1741, 0.9457, 0.7498], ["La", 0.9927, 0.4864, 0.8624], ["La", 0.5914, 0.9924, 0.927], ["La", 0.5383, 0.5201, 0.7324], ["O", 0.7516, 0.4345, 0.85], ["La", 0.6256, 0.5847, 0.861], ["O", 0.9013, 0.4587, 0.7029], ["N", 0.8654, 0.6773, 0.6276], ["La", 0.8379, 0.8193, 0.7941], ["O", 0.8161, 0.1724, 0.964], ["O", 0.3277, 0.663, 0.9624], ["O", 0.3035, 0.1838, 0.7526], ["O", 0.3111, 0.5211, 0.7419], ["O", 0.1866, 0.3448, 0.6252], ["N", 0.4494, 0.9976, 0.6293], ["La", 0.6082, 0.9889, 0.6588], ["O", 0.4901, 0.0325, 0.9662], ["Y", 0.0933, 0.4712, 0.7243], ["La", 0.7665, 0.9312, 0.7273], ["O", 0.9166, 0.6709, 0.7759], ["La", 0.7461, 0.443, 0.7973], ["Y", 0.2305, 0.3306, 0.8631], ["La", 0.1709, 0.904, 0.6491], ["O", 0.5217, 0.7824, 0.6923], ["O", 0.4356, 0.3178, 0.8548], ["O", 0.1466, 0.1019, 0.8463], ["O", 0.5, 0.4937, 0.6282], ["O", 0.4162, 0.3899, 0.6917], ["O", 0.6593, 0.8326, 0.9623], ["La", 0.8301, 0.8271, 0.9279], ["O", 0.8062, 0.024, 0.8062], ["O", 0.8437, 0.0632, 0.909], ["N", 0.3725, 0.7751, 0.7918], ["La", 0.9983, 0.2924, 0.929], ["O", 0.9932, 0.4928, 0.964], ["La", 0.4039, 0.7853, 0.7371], ["N", 0.5053, 0.4437, 0.9636], ["O", 0.8971, 0.0345, 0.6848], ["O", 0.9923, 0.2705, 0.852]]}, "structure_after_r2scan": {"lattice_angstrom": [[9.228, 5.328, 0.0], [-9.228, 5.328, 0.0], [0.0, 0.0, 46.422]], "sites_fractional": [["Si", 0.0028, 0.4977, 0.5905], ["Si", 0.1666, 0.8326, 0.5804], ["Si", 0.9989, 0.0012, 0.591], ["Si", 0.168, 0.3347, 0.5902], ["Si", 0.3383, 0.6723, 0.5916], ["Si", 0.3243, 0.1635, 0.5903], ["Si", 0.5031, 0.5006, 0.5927], ["Si", 0.6656, 0.8336, 0.5907], ["Si", 0.4919, 0.0018, 0.5932], ["Si", 0.6704, 0.3355, 0.5915], ["Si", 0.8391, 0.6651, 0.5922], ["Si", 0.8284, 0.1652, 0.591], ["C", 0.1683, 0.6657, 0.5766], ["C", 0.3312, 0.0016, 0.5756], ["C", 0.1631, 0.1667, 0.5763], ["C", 0.3362, 0.503, 0.5779], ["C", 0.5005, 0.8377, 0.5775], ["C", 0.4987, 0.3312, 0.5786], ["C", 0.6694, 0.6666, 0.5782], ["C", 0.8327, 1.0, 0.5773], ["C", 0.6631, 0.166, 0.5778], ["C", 0.8362, 0.4995, 0.5769], ["C", 0.9997, 0.8351, 0.5766], ["C", 0.9989, 0.3311, 0.577], ["Si", 0.1671, 0.6655, 0.5352], ["Si", 0.3342, 0.0011, 0.535], ["Si", 0.1656, 0.1669, 0.5361], ["Si", 0.3348, 0.501, 0.5369], ["Si", 0.5006, 0.8344, 0.5369], ["Si", 0.4997, 0.3333, 0.5371], ["Si", 0.6666, 0.6658, 0.5371], ["Si", 0.8334, 0.0005, 0.5366], ["Si", 0.6661, 0.1662, 0.537], ["Si", 0.833, 0.499, 0.5365], ["Si", 0.9989, 0.8339, 0.5352], ["Si", 0.9989, 0.3322, 0.5364], ["C", 0.1667, 0.5, 0.5226], ["C", 0.3333, 0.8333, 0.5226], ["C", 0.1667, 1.0, 0.5226], ["C", 0.3333, 0.3333, 0.5226], ["C", 0.5, 0.6667, 0.5226], ["C", 0.5, 0.1667, 0.5226], ["C", 0.6667, 0.5, 0.5226], ["C", 0.8333, 0.8333, 0.5226], ["C", 0.6667, 1.0, 0.5226], ["C", 0.8333, 0.3333, 0.5226], ["C", 0.0, 0.6667, 0.5226], ["C", 0.0, 0.1667, 0.5226], ["Si", 0.1667, 0.5, 0.4818], ["Si", 0.3333, 0.8333, 0.4818], ["Si", 0.1667, 1.0, 0.4818], ["Si", 0.3333, 0.3333, 0.4818], ["Si", 0.5, 0.6667, 0.4818], ["Si", 0.5, 0.1667, 0.4818], ["Si", 0.6667, 0.5, 0.4818], ["Si", 0.8333, 0.8333, 0.4818], ["Si", 0.6667, 1.0, 0.4818], ["Si", 0.8333, 0.3333, 0.4818], ["Si", 0.0, 0.6667, 0.4818], ["Si", 0.0, 0.1667, 0.4818], ["C", 0.1667, 0.6667, 0.4683], ["C", 0.3333, 0.0, 0.4683], ["C", 0.1667, 0.1667, 0.4683], ["C", 0.3333, 0.5, 0.4683], ["C", 0.5, 0.8333, 0.4683], ["C", 0.5, 0.3333, 0.4683], ["C", 0.6667, 0.6667, 0.4683], ["C", 0.8333, 0.0, 0.4683], ["C", 0.6667, 0.1667, 0.4683], ["C", 0.8333, 0.5, 0.4683], ["C", 0.0, 0.8333, 0.4683], ["C", 0.0, 0.3333, 0.4683], ["Si", 0.1667, 0.6667, 0.4276], ["Si", 0.3333, 0.0, 0.4276], ["Si", 0.1667, 0.1667, 0.4276], ["Si", 0.3333, 0.5, 0.4276], ["Si", 0.5, 0.8333, 0.4276], ["Si", 0.5, 0.3333, 0.4276], ["Si", 0.6667, 0.6667, 0.4276], ["Si", 0.8333, 0.0, 0.4276], ["Si", 0.6667, 0.1667, 0.4276], ["Si", 0.8333, 0.5, 0.4276], ["Si", 0.0, 0.8333, 0.4276], ["Si", 0.0, 0.3333, 0.4276], ["C", 1.0, 0.5, 0.4142], ["C", 0.1667, 0.8333, 0.4142], ["C", 0.0, 0.0, 0.4142], ["C", 0.1667, 0.3333, 0.4142], ["C", 0.3333, 0.6667, 0.4142], ["C", 0.3333, 0.1667, 0.4142], ["C", 0.5, 0.5, 0.4142], ["C", 0.6667, 0.8333, 0.4142], ["C", 0.5, 1.0, 0.4142], ["C", 0.6667, 0.3333, 0.4142], ["C", 0.8333, 0.6667, 0.4142], ["C", 0.8333, 0.1667, 0.4142], ["Si", 1.0, 0.5, 0.3734], ["Si", 0.1667, 0.8333, 0.3734], ["Si", 0.0, 0.0, 0.3734], ["Si", 0.1667, 0.3333, 0.3734], ["Si", 0.3333, 0.6667, 0.3734], ["Si", 0.3333, 0.1667, 0.3734], ["Si", 0.5, 0.5, 0.3734], ["Si", 0.6667, 0.8333, 0.3734], ["Si", 0.5, 1.0, 0.3734], ["Si", 0.6667, 0.3333, 0.3734], ["Si", 0.8333, 0.6667, 0.3734], ["Si", 0.8333, 0.1667, 0.3734], ["C", 0.1667, 0.6667, 0.3598], ["C", 0.3333, 0.0, 0.3598], ["C", 0.1667, 0.1667, 0.3598], ["C", 0.3333, 0.5, 0.3598], ["C", 0.5, 0.8333, 0.3598], ["C", 0.5, 0.3333, 0.3598], ["C", 0.6667, 0.6667, 0.3598], ["C", 0.8333, 0.0, 0.3598], ["C", 0.6667, 0.1667, 0.3598], ["C", 0.8333, 0.5, 0.3598], ["C", 0.0, 0.8333, 0.3598], ["C", 0.0, 0.3333, 0.3598], ["H", 0.1667, 0.6667, 0.3367], ["H", 0.3333, 0.0, 0.3367], ["H", 0.1667, 0.1667, 0.3367], ["H", 0.3333, 0.5, 0.3367], ["H", 0.5, 0.8333, 0.3367], ["H", 0.5, 0.3333, 0.3367], ["H", 0.6667, 0.6667, 0.3367], ["H", 0.8333, 0.0, 0.3367], ["H", 0.6667, 0.1667, 0.3367], ["H", 0.8333, 0.5, 0.3367], ["H", 0.0, 0.8333, 0.3367], ["H", 0.0, 0.3333, 0.3367], ["Si", 0.9995, 0.4966, 0.9985], ["Si", 0.1648, 0.8335, 0.9995], ["Si", 0.9985, 0.9986, 0.9975], ["Si", 0.1693, 0.3376, 0.9985], ["Si", 0.3336, 0.6657, 0.9971], ["Si", 0.3342, 0.1686, 0.0073], ["Si", 0.5013, 0.4872, 0.9983], ["Si", 0.6632, 0.8314, 0.9974], ["Si", 0.4964, 0.0049, 0.9993], ["Si", 0.6642, 0.3325, 0.0083], ["Si", 0.8324, 0.667, 0.9982], ["Si", 0.8314, 0.1665, 0.9982], ["C", 0.1661, 0.6655, 0.0122], ["C", 0.3303, 0.9992, 0.0146], ["C", 0.165, 0.1674, 0.0126], ["C", 0.3369, 0.5005, 0.0122], ["C", 0.4983, 0.8356, 0.0117], ["C", 0.4991, 0.3302, 0.0175], ["C", 0.6645, 0.6641, 0.0119], ["C", 0.832, 0.9991, 0.0118], ["C", 0.6665, 0.166, 0.014], ["C", 0.8334, 0.5006, 0.0131], ["C", 0.9982, 0.8331, 0.0128], ["C", 0.9997, 0.3315, 0.0128], ["Si", 0.1667, 0.6659, 0.0532], ["Si", 0.3325, 0.9991, 0.0551], ["Si", 0.1655, 0.1664, 0.0544], ["Si", 0.3344, 0.5012, 0.0531], ["Si", 0.4994, 0.8331, 0.0529], ["Si", 0.4996, 0.3331, 0.057], ["Si", 0.6659, 0.6669, 0.053], ["Si", 0.8332, 0.9993, 0.0529], ["Si", 0.6671, 0.1659, 0.0549], ["Si", 0.8339, 0.5006, 0.0547], ["Si", 0.9986, 0.8331, 0.0534], ["Si", 0.0006, 0.3333, 0.0534], ["C", 0.1667, 0.5, 0.0677], ["C", 0.3333, 0.8333, 0.0677], ["C", 0.1667, 1.0, 0.0677], ["C", 0.3333, 0.3333, 0.0677], ["C", 0.5, 0.6667, 0.0677], ["C", 0.5, 0.1667, 0.0677], ["C", 0.6667, 0.5, 0.0677], ["C", 0.8333, 0.8333, 0.0677], ["C", 0.6667, 1.0, 0.0677], ["C", 0.8333, 0.3333, 0.0677], ["C", 0.0, 0.6667, 0.0677], ["C", 0.0, 0.1667, 0.0677], ["Si", 0.1667, 0.5, 0.1085], ["Si", 0.3333, 0.8333, 0.1085], ["Si", 0.1667, 1.0, 0.1085], ["Si", 0.3333, 0.3333, 0.1085], ["Si", 0.5, 0.6667, 0.1085], ["Si", 0.5, 0.1667, 0.1085], ["Si", 0.6667, 0.5, 0.1085], ["Si", 0.8333, 0.8333, 0.1085], ["Si", 0.6667, 1.0, 0.1085], ["Si", 0.8333, 0.3333, 0.1085], ["Si", 0.0, 0.6667, 0.1085], ["Si", 0.0, 0.1667, 0.1085], ["C", 0.1667, 0.6667, 0.1221], ["C", 0.3333, 0.0, 0.1221], ["C", 0.1667, 0.1667, 0.1221], ["C", 0.3333, 0.5, 0.1221], ["C", 0.5, 0.8333, 0.1221], ["C", 0.5, 0.3333, 0.1221], ["C", 0.6667, 0.6667, 0.1221], ["C", 0.8333, 0.0, 0.1221], ["C", 0.6667, 0.1667, 0.1221], ["C", 0.8333, 0.5, 0.1221], ["C", 0.0, 0.8333, 0.1221], ["C", 0.0, 0.3333, 0.1221], ["Si", 0.1667, 0.6667, 0.1627], ["Si", 0.3333, 0.0, 0.1627], ["Si", 0.1667, 0.1667, 0.1627], ["Si", 0.3333, 0.5, 0.1627], ["Si", 0.5, 0.8333, 0.1627], ["Si", 0.5, 0.3333, 0.1627], ["Si", 0.6667, 0.6667, 0.1627], ["Si", 0.8333, 0.0, 0.1627], ["Si", 0.6667, 0.1667, 0.1627], ["Si", 0.8333, 0.5, 0.1627], ["Si", 0.0, 0.8333, 0.1627], ["Si", 0.0, 0.3333, 0.1627], ["C", 1.0, 0.5, 0.1762], ["C", 0.1667, 0.8333, 0.1762], ["C", 0.0, 0.0, 0.1762], ["C", 0.1667, 0.3333, 0.1762], ["C", 0.3333, 0.6667, 0.1762], ["C", 0.3333, 0.1667, 0.1762], ["C", 0.5, 0.5, 0.1762], ["C", 0.6667, 0.8333, 0.1762], ["C", 0.5, 1.0, 0.1762], ["C", 0.6667, 0.3333, 0.1762], ["C", 0.8333, 0.6667, 0.1762], ["C", 0.8333, 0.1667, 0.1762], ["Si", 1.0, 0.5, 0.217], ["Si", 0.1667, 0.8333, 0.217], ["Si", 0.0, 0.0, 0.217], ["Si", 0.1667, 0.3333, 0.217], ["Si", 0.3333, 0.6667, 0.217], ["Si", 0.3333, 0.1667, 0.217], ["Si", 0.5, 0.5, 0.217], ["Si", 0.6667, 0.8333, 0.217], ["Si", 0.5, 1.0, 0.217], ["Si", 0.6667, 0.3333, 0.217], ["Si", 0.8333, 0.6667, 0.217], ["Si", 0.8333, 0.1667, 0.217], ["C", 0.1667, 0.6667, 0.2305], ["C", 0.3333, 0.0, 0.2305], ["C", 0.1667, 0.1667, 0.2305], ["C", 0.3333, 0.5, 0.2305], ["C", 0.5, 0.8333, 0.2305], ["C", 0.5, 0.3333, 0.2305], ["C", 0.6667, 0.6667, 0.2305], ["C", 0.8333, 0.0, 0.2305], ["C", 0.6667, 0.1667, 0.2305], ["C", 0.8333, 0.5, 0.2305], ["C", 0.0, 0.8333, 0.2305], ["C", 0.0, 0.3333, 0.2305], ["H", 0.1667, 0.6667, 0.2536], ["H", 0.3333, 0.0, 0.2536], ["H", 0.1667, 0.1667, 0.2536], ["H", 0.3333, 0.5, 0.2536], ["H", 0.5, 0.8333, 0.2536], ["H", 0.5, 0.3333, 0.2536], ["H", 0.6667, 0.6667, 0.2536], ["H", 0.8333, 0.0, 0.2536], ["H", 0.6667, 0.1667, 0.2536], ["H", 0.8333, 0.5, 0.2536], ["H", 0.0, 0.8333, 0.2536], ["H", 0.0, 0.3333, 0.2536], ["La", 0.5513, 0.9707, 0.7969], ["O", 0.1794, 0.8532, 0.9651], ["La", 0.2246, 0.0548, 0.933], ["O", 0.6076, 0.1971, 0.9068], ["O", 0.0253, 0.5001, 0.6253], ["O", 0.228, 0.2637, 0.9076], ["La", 0.7221, 0.4118, 0.9353], ["O", 0.2618, 0.9326, 0.7842], ["O", 0.5686, 0.9807, 0.8498], ["N", 0.16, 0.6931, 0.7363], ["O", 0.9878, 0.7183, 0.6802], ["O", 0.3384, 0.681, 0.6264], ["O", 0.5948, 0.7723, 0.8884], ["O", 0.9964, 0.4514, 0.8041], ["O", 0.6184, 0.7233, 0.7591], ["La", 0.7668, 0.7528, 0.66], ["Y", 0.7167, 0.2312, 0.7254], ["O", 0.1517, 0.7143, 0.8442], ["O", 0.7482, 0.6828, 0.7105], ["O", 0.6865, 0.351, 0.6269], ["Y", 0.9157, 0.6296, 0.7256], ["O", 0.8359, 0.6583, 0.9634], ["O", 0.2356, 0.0383, 0.6895], ["O", 0.0103, 0.0059, 0.9624], ["O", 0.7062, 0.4133, 0.7452], ["Y", 0.3884, 0.7377, 0.8691], ["O", 0.0125, 0.9528, 0.7432], ["La", 0.3939, 0.5021, 0.9311], ["O", 0.8447, 0.7913, 0.8461], ["O", 0.1216, 0.3436, 0.6854], ["La", 0.7909, 0.9853, 0.8604], ["O", 0.6031, 0.0005, 0.7437], ["Y", 0.1505, 0.6968, 0.7937], ["O", 0.6111, 0.1616, 0.6853], ["O", 0.6564, 0.5519, 0.91], ["N", 0.0588, 0.8679, 0.9073], ["La", 0.2032, 0.2131, 0.7158], ["Y", 0.5796, 0.2016, 0.8606], ["Y", 0.9917, 0.172, 0.6517], ["O", 0.3907, 0.5374, 0.8479], ["O", 0.3592, 0.8556, 0.9047], ["Y", 0.0689, 0.8565, 0.8606], ["O", 0.9981, 0.9936, 0.6268], ["O", 0.22, 0.3021, 0.8055], ["O", 0.665, 0.8367, 0.6259], ["O", 0.2218, 0.5445, 0.8964], ["O", 0.5696, 0.1926, 0.8083], ["O", 0.6375, 0.5566, 0.8066], ["La", 0.9889, 0.2349, 0.7967], ["O", 0.9264, 0.2404, 0.744], ["O", 0.8217, 0.1596, 0.6264], ["La", 0.4055, 0.5392, 0.7972], ["O", 0.1751, 0.3394, 0.9636], ["Y", 0.8806, 0.4992, 0.6543], ["La", 0.4798, 0.2359, 0.6567], ["O", 0.2937, 0.1399, 0.6248], ["La", 0.3299, 0.1559, 0.8026], ["La", 0.3415, 0.5203, 0.6582], ["O", 0.9273, 0.4499, 0.9077], ["La", 0.1445, 0.6784, 0.9291], ["Y", 0.2119, 0.9405, 0.7385], ["La", 0.003, 0.4676, 0.8609], ["La", 0.5863, 0.9779, 0.9275], ["La", 0.5458, 0.4985, 0.7313], ["O", 0.7619, 0.4176, 0.8497], ["La", 0.6225, 0.5585, 0.8611], ["O", 0.8943, 0.4358, 0.7018], ["N", 0.8746, 0.6763, 0.6279], ["La", 0.8215, 0.7912, 0.7941], ["O", 0.8147, 0.1699, 0.9635], ["O", 0.3314, 0.6593, 0.9619], ["O", 0.3396, 0.186, 0.7498], ["O", 0.2983, 0.4737, 0.7408], ["O", 0.1707, 0.3308, 0.6253], ["N", 0.4595, 0.0083, 0.6288], ["La", 0.5886, 0.9562, 0.6592], ["O", 0.4908, 0.0384, 0.9657], ["Y", 0.0837, 0.4449, 0.7234], ["La", 0.7892, 0.926, 0.7294], ["O", 0.9299, 0.6685, 0.7769], ["La", 0.7604, 0.4299, 0.7973], ["Y", 0.2307, 0.2873, 0.86], ["La", 0.149, 0.8892, 0.6495], ["O", 0.4988, 0.7311, 0.6897], ["O", 0.4425, 0.2947, 0.8536], ["O", 0.1592, 0.0634, 0.8416], ["O", 0.5079, 0.4988, 0.6282], ["O", 0.4205, 0.3761, 0.6903], ["O", 0.66, 0.83, 0.9622], ["La", 0.8215, 0.8115, 0.9278], ["O", 0.7932, 0.9979, 0.8042], ["O", 0.8358, 0.0464, 0.908], ["N", 0.3732, 0.7291, 0.7908], ["La", 0.9969, 0.2726, 0.9281], ["O", 0.9868, 0.488, 0.9638], ["La", 0.4086, 0.745, 0.7367], ["N", 0.5034, 0.4228, 0.9648], ["O", 0.8448, 0.9973, 0.682], ["O", 0.9922, 0.2419, 0.8512]]}, "definitions": "The barrier for holes is the channel's valence edge less the insulator's, and that for electrons is the insulator's conduction edge less the channel's. By our own rule, the glass's valence edge passes over one filled level for every 20 anions, which in oxides usually puts it 0.2 to 0.7 eV under the highest, and with nitrogen can put it further. Its conduction edge passes over up to as many empty levels that are spread over fewer than ten atoms.", "notes_on_the_results": {"caveats": ["Half or more of this design's stacks partly crystallised, so its mean barriers aren't those of a wholly amorphous insulator."]}, "run_times": ["r²SCAN and HSE06 on the channel's crystal (8 atoms): 8 s on 16 vCPUs (Intel Xeon).", "melt, quench and vibrations of the glass with PET-MAD, 6 runs (97 atoms): 717 to 2,381 s each on 4 vCPUs (AMD EPYC, Intel Xeon).", "r²SCAN relaxation of the glass in the DFT code, 6 runs (97 atoms): 294 to 892 s each on 16 vCPUs (AMD EPYC, Intel Xeon).", "levels of the glass in the DFT code, once with HSE06 and twice with dielectric-dependent PBE0, 6 runs (97 atoms): 298 to 905 s each on 16 vCPUs (AMD EPYC, Intel Xeon).", "melt and quench of the insulator on the channel with PET-MAD, 10 runs (267 atoms): 892 to 1,541 s each on 16 vCPUs (AMD EPYC, Intel Xeon).", "r²SCAN relaxation of the stack in the DFT code, 10 runs (363 atoms): 247 to 696 s each on 16 vCPUs (AMD EPYC, Intel Xeon)."]}